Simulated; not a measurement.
{"formula": "SrCaMgP2", "space_group": "Cmc2_1", "property": "Seebeck coefficient against doping and temperature", "of": {"carriers": "holes"}, "method": {"name": "Boltzmann equation at a constant relaxation time, on r²SCAN's bands with spin–orbit coupling and without rVV10", "program": "The DFT code and BoltzTraP2 26.3.1", "known_error": "In our only tests with gaps over 1 eV in r²SCAN, on three oxides and TiCoSb, whose gaps reach 2.2 eV, it fell short of all 14 measured coefficients, typically by a third. Our checks add no k-points between the lines that a note describes, so a value can occasionally be off by several times what they show, above all where many bands cross near an edge, as in a supercell."}, "notes": ["Each mass is that of one parabolic band with as many holes and the same conductivity or Seebeck coefficient.", "The values without an axis are for grains of all orientations side by side.", "While one sign of carrier conducts, the coefficient depends on how the relaxation time changes with energy, and not on its length. The second set of values has scattering in proportion to the density of states, which in doped crystals missed measurements by more, nearly always falling short, and sometimes had the wrong sign.", "Doping only moves the Fermi level in the static crystal's bands, which is crude at 10²¹ per cm³. Phonon drag and polarons are left out, and whether the crystal can be so doped or so heated isn't calculated.", "The remaining notes are on the crystal's structure and ground state.", "The gap in r²SCAN+rVV10 is typically 20 to 30% too narrow, by our tests."], "values": {"net_doping_per_cm3": [1e+18, 1e+19, 1e+20, 1e+21], "seebeck_coefficient_microvolt_per_K": {"300 K": [452, 258, 99, 44], "600 K": [558, 362, 184, 83], "900 K": [634, 438, 251, 115]}, "seebeck_coefficient_with_scattering_by_density_of_states_microvolt_per_K": {"300 K": [399, 206, 50, 11], "600 K": [486, 289, 107, 17], "900 K": [545, 348, 159, 31]}, "seebeck_coefficient_by_axis_microvolt_per_K": {"a": {"300 K": [476, 282, 119, 58], "600 K": [597, 401, 222, 108], "900 K": [682, 486, 297, 148]}, "b": {"300 K": [447, 253, 89, 76], "600 K": [546, 349, 171, 122], "900 K": [636, 439, 258, 155]}, "c": {"300 K": [449, 255, 97, 32], "600 K": [551, 355, 176, 61], "900 K": [618, 421, 233, 85]}}, "conductivity_over_relaxation_time_1e18_per_ohm_m_s": {"300 K": [0.048, 0.47, 4.0, 23], "600 K": [0.038, 0.38, 3.4, 23], "900 K": [0.031, 0.31, 2.9, 21]}, "conductivity_over_relaxation_time_by_axis_1e18_per_ohm_m_s": {"a": {"300 K": [0.02, 0.2, 2.0, 20], "600 K": [0.02, 0.2, 2.0, 20], "900 K": [0.02, 0.2, 2.0, 20]}, "b": {"300 K": [0.023, 0.22, 1.8, 7.6], "600 K": [0.017, 0.17, 1.4, 8.9], "900 K": [0.013, 0.13, 1.2, 9.6]}, "c": {"300 K": [0.1, 0.99, 8.2, 42], "600 K": [0.078, 0.77, 6.9, 39], "900 K": [0.06, 0.6, 5.5, 35]}}, "undoped_seebeck_coefficient_microvolt_per_K": {"900 K": -308}, "undoped_seebeck_coefficient_with_scattering_by_density_of_states_microvolt_per_K": {"900 K": -590}, "undoped_seebeck_coefficient_by_axis_microvolt_per_K": {"a": {"900 K": -700}, "b": {"900 K": -296}, "c": {"900 K": 325}}, "undoped_conductivity_over_relaxation_time_1e18_per_ohm_m_s": {"900 K": 0.00073}, "undoped_conductivity_over_relaxation_time_by_axis_1e18_per_ohm_m_s": {"a": {"900 K": 0.0012}, "b": {"900 K": 0.00031}, "c": {"900 K": 0.00071}}, "undoped_carriers_of_each_sign_per_cm3": {"900 K": 7700000000000000.0}, "fermi_level_below_the_valence_band_top_eV": {"300 K": [-0.07, -0.01, 0.09, 0.3], "600 K": [-0.21, -0.09, 0.05, 0.28], "900 K": [-0.38, -0.2, 0.0, 0.26]}, "conductivity_mass_in_electron_masses": {"300 K": [0.59, 0.6, 0.7, 1.2], "600 K": [0.73, 0.74, 0.82, 1.2], "900 K": [0.9, 0.91, 0.97, 1.3]}, "seebeck_mass_in_electron_masses": {"300 K": [0.72, 0.73, 0.77, 1.5], "600 K": [0.83, 0.83, 0.9, 1.4], "900 K": [1.0, 1.0, 1.1, 1.4]}, "highest_power_factor_over_relaxation_time_1e10_W_per_m_K2_s": {"300 K": 4.5, "600 K": 16, "900 K": 28}, "doping_at_that_power_factor_per_cm3": {"300 K": 1e+21, "600 K": 1e+21, "900 K": 9e+20}, "seebeck_coefficient_at_that_power_factor_microvolt_per_K": {"300 K": 44, "600 K": 83, "900 K": 118}, "with_a_coefficient_of_at_least_100_microvolt_per_K": {"highest_power_factor_over_relaxation_time_1e10_W_per_m_K2_s": {"300 K": 4.2, "600 K": 15}, "doping_at_that_power_factor_per_cm3": {"300 K": 5e+19, "600 K": 6e+20}, "seebeck_coefficient_at_that_power_factor_microvolt_per_K": {"300 K": 144, "600 K": 101}}, "gap_of_these_bands_eV": 1.44}, "structure": {"cell": {"a": 4.263, "b": 16.576, "c": 6.967}, "sites": [["Sr", "4a", 0, 0.2002, 0], ["Ca", "4a", 0, 0.0303, 0.3127], ["Mg", "4a", 0, 0.4048, 0.1521], ["P", "4a", 0, 0.1683, 0.5574], ["P", "4a", 0, 0.4431, 0.5201]], "relaxed_in": "r²SCAN+rVV10", "starting_structure": "a calculated one from the Open Quantum Materials Database"}, "ground_state": {"method": "r²SCAN+rVV10", "program": "dft", "energy_above_hull_meV_per_atom": 0, "magnetic_order": "none"}, "notes_on_the_results": {"notes": ["The bands have a gap of 1.44 eV, against a gap of 1.44 eV without spin–orbit coupling.", "Within 0.3 eV of their top, the valence bands have maxima at Γ (one valley), at Γ (one valley, 0.21 eV lower) and at Γ (one valley, 0.29 eV lower).", "The sums count the calculated bands' states within 1.2 eV of the band edges, with BoltzTraP2's limit on the Fermi function's argument (fd._FD_XMAX) set to 60. For the second set, our script finds the mean squared velocity at each energy in bins of 0.005 meV, on up to eight randomly shifted k-meshes.", "BoltzTraP2 interpolated the bands from 352 k-points that symmetry leaves distinct, and misses further points near the edges by about 1 meV. The crystal's lattice planes lie up to 8.3 Å apart, so each k-point near a band edge was put on a line of 12 across the zone, at right angles to those planes. As a check, the sums were repeated with lines of half as many, and with a Fourier series that is smoother from one line to the next, each time with other random shifts. That changes the given tables of Seebeck coefficients and conductivities by 1% or less, with a coefficient's size taken as at least 86 μV/K and at most 500.", "The undoped values hang on the gap, and the coefficient above all on the assumption that electrons and holes have the same relaxation time. At 900 K they hold only for a perfect crystal, since a real one's defects can outnumber so few carriers. At 300 and 600 K so few carriers cross the gap that they aren't given.", "The highest power factor is sought among the dopings of 10¹⁷ to 10²¹ per cm³ that give the coefficient the carriers' own sign, and leave the Fermi level within 0.5 eV of the gap. At 300 and 600 K it is still rising at one of those limits. At 300 and 600 K its coefficient is under 100 μV/K in size, so the carriers' own conduction of heat would leave a poor thermoelectric."]}, "run_times": {"this_property": ["r²SCAN single point, 2 runs (10 atoms): 13 s (48 k-points) and 24 s (162 k-points) on 4 vCPUs (AMD EPYC).", "r²SCAN single point with band energies, 3 runs (10 atoms, 48 k-points): from 13 s (bands at 8 k-points) to 26 s (bands at 67 k-points) on 4 vCPUs (AMD EPYC), summing to 52 s.", "r²SCAN+SOC single point with band energies, 3 runs (10 atoms, 48 k-points): from 20 s (bands at 40 k-points) to 31 s (bands at 77 k-points) on 16 vCPUs (AMD EPYC), summing to 78 s.", "r²SCAN+SOC single point with band energies (10 atoms, 48 k-points, bands at 187 k-points): 5.8 min on 16 vCPUs (Intel Xeon).", "BoltzTraP2, band interpolation and Boltzmann transport, 3 runs (10 atoms, 18 bands): from 20 s (352 irreducible k-points) to 22 s (253 irreducible k-points) on 4 vCPUs (AMD EPYC), summing to 63 s.", "BoltzTraP2, band interpolation and search for valleys (10 atoms, 18 bands, 171 irreducible k-points): 3 s on 4 vCPUs (Intel Xeon).", "Together these used 2.1 vCPU-hours."]}}